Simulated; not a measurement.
{"formula": "KNa2PuCl6", "space_group": "R3", "property": "magnetic ordering temperature, exchange couplings and magnons", "method": {"name": "r²SCAN+U (U = 1 eV on Pu) fit to collinear orders' energies, with a classical Monte Carlo", "program": "The DFT code and UppASD 6.0.2", "known_error": "Our tests had too few crystals with such spins to give its error."}, "notes": ["These values belong to the calculated collinear order, which may well not be the real one, and another order would have others.", "The couplings are from the energies of collinear orders, with the relaxed crystal held. 10 runs were made, in cells of up to 40 atoms. The k-meshes have 12 to 25 points. The order's distortion, which is averaged out of the structure, is left out of these runs too. It lowers the calculated order, so the model can understate that order's stability and its ordering temperature.", "The remaining notes are on the crystal's structure and ground state.", "With spin–orbit coupling a gap in r²SCAN+U is usually too narrow, so it needn't be nearer the real one than the gap without.", "r²SCAN+U can choose the wrong magnetic order, or give one to a crystal that really has none."], "caution": "Some of these results are doubtful; see the notes after them.", "structure": {"cell": {"a": 7.187, "c": 19.423}, "sites": [["K", "3a", 0, 0, 0], ["Na", "3a", 0, 0, 0.2019], ["Na", "3a", 0, 0, 0.7127], ["Pu", "3a", 0, 0, 0.5154], ["Cl", "9b", 0.0087, 0.3477, 0.7806], ["Cl", "9b", 0.0718, 0.7142, 0.2747]], "relaxed_in": "r²SCAN+U (U = 1 eV on Pu)", "starting_structure": "a calculated one from the Alexandria database"}, "values": {"curie_temperature_K": null}, "ground_state": {"method": "r²SCAN+U", "program": "dft", "energy_above_hull_meV_per_atom": 31, "magnetic_order": "ferromagnetic", "kind_of_order_is_decided_in_this_method": false}, "notes_on_the_results": {"notes": ["Because of the f moments of Pu, none of the figures below is given as a value.", "They are fitted to E = −Σ J e·e over pairs of unit vectors, so a positive J favours parallel spins. There are 2 couplings, out to 7.7 Å, which take in those of longer bonds. The fit misses the energies by 0.00 meV per spin, where those energies span 0.04 meV per spin. The spins are Pu 5.0 μB, by the orders' net moments. Spin–orbit coupling is left out, and the functional describes the f moments of Pu badly, so what follows may be far from the truth.", "No coupling reaches 0.01 meV, so its spins are as good as free, and there are no values.", "The remaining notes are on the crystal's structure and ground state.", "The ground state's moments on plutonium are the spins alone, without the orbital moments that spin–orbit coupling brings. The real moments on plutonium, and their order, may be quite different, or they may vanish.", "The magnetic order is undecided, since the lowest states are too close to rank with confidence. The spins lie 7.2 Å or more apart and hardly couple, so they would be paramagnetic at all but the lowest temperatures.", "An order of the f orbitals strains the crystal by up to 0.2% and shifts atoms by up to 0.04 Å, which is averaged out in the structure that is given."]}, "run_times": {"this_property": ["r²SCAN+U single point, 8 runs (spin-polarised): from 15 s (20 atoms, 18 k-points) to 4.6 min (40 atoms, 12 k-points) on 16 vCPUs, summing to 16 min.", "r²SCAN+U single point, 2 runs (20 atoms, 25 k-points, spin-polarised): 3.6 to 5.9 min each on 4 vCPUs (Intel Xeon).", "Together these used 4.9 vCPU-hours."]}}